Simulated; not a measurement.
{"formula": "Mg2Cr3TiS8", "space_group": "R-3m", "property": "orbital make-up of the electronic states", "method": {"name": "r²SCAN, with Löwdin's projections of the states", "program": "our DFT code", "known_error": "In our tests on 61 crystals, our DFT code and VASP agreed within 0.05 eV on a centre and 1 point on a share nine times in ten, but another choice of orbitals often changes a share by 10 to 60% of itself, and typically moves a centre by 0.1 eV, or by 0.3 for an early metal's d and 0.7 for a metal's p."}, "notes": ["Our DFT code projects the states on free atoms' orbitals, made orthogonal by Löwdin's method, and our own script averages over energy, so counts and shares are approximate.", "A shell's centre is the mean energy of the middle 80% of its filled states, over all its element's atoms, and its marks are the means around their 10% and 90% points. Its count includes its share of the bonds, so a formally empty shell has one too.", "Energies are from the valence-band top, and states are counted down to −17 eV. A shell may have gaps between its marks, so its centre is a mean and needn't be a level. Weight in a distant band can pull a mark far out, and the centre too.", "The shares of the highest filled and the lowest empty state are means over any states that are degenerate with them. Those within 0.3 eV can differ, since a flatter band nearby can outweigh that state.", "The rest of the states lies in shells that aren't named, such as most elements' outer s, or in no orbital, as between the atoms. Most metals' empty p shells aren't projected on, so their neighbours' counts and shares take in part of that weight.", "The remaining notes are on the crystal's structure and ground state.", "r²SCAN can choose the wrong magnetic order, or give one to a crystal that really has none."], "caution": "The crystal's structure or ground state is in some doubt; see the notes after the results.", "structure": {"cell": {"a": 7.256, "c": 17.653}, "sites": [["Mg", "6c", 0, 0, 0.3759], ["Cr", "9d", 0.5, 0, 0.5], ["Ti", "3a", 0, 0, 0], ["S", "6c", 0, 0, 0.2376], ["S", "18h", 0.1523, 0.8477, 0.0893]], "relaxed_in": "r²SCAN", "starting_structure": "a calculated one from the Materials Project"}, "values": {"filled_shells": {"Cr 3d": {"electrons_per_atom": 4.6, "centre_eV": -3.13, "lower_mark_eV": -6.1, "upper_mark_eV": -1.8}, "Ti 3d": {"electrons_per_atom": 2.6, "centre_eV": -2.85, "lower_mark_eV": null, "upper_mark_eV": -0.1}, "S 3p": {"electrons_per_atom": 4.9, "centre_eV": -3.88, "lower_mark_eV": -5.7, "upper_mark_eV": -2.1}}, "shares_within_0.3_eV_of_the_valence_band_top_percent": {"Ti 3d": 75, "Cr 3d": 10, "S 3p": 9, "the rest": 6}, "shares_within_0.3_eV_of_the_conduction_band_bottom_percent": {"Ti 3d": 42, "Cr 3d": 33, "S 3p": 17, "the rest": 9}, "shares_of_the_highest_filled_state_percent": {"Ti 3d": 79, "S 3p": 13, "Cr 3d": 4, "the rest": 4}, "shares_of_the_lowest_empty_state_percent": {"Cr 3d": 41, "Ti 3d": 27, "S 3p": 18, "the rest": 14}, "other_spins_edge_below_the_valence_band_top_eV": 1.45, "other_spins_edge_above_the_conduction_band_bottom_eV": 0.04, "top_and_bottom_have_opposite_spins": false}, "ground_state": {"method": "r²SCAN", "program": "our DFT code", "energy_above_hull_meV_per_atom": 27, "magnetic_order": "ferromagnetic"}, "notes_on_the_results": {"notes": ["Part of Ti 3d lies far down, among the s bands, which pull its lower mark down to −7.8 eV, so that isn't given as a value.", "The remaining notes are on the crystal's structure and ground state.", "Without a U, the gap in r²SCAN of a compound with moments on an open d shell can be several times too narrow."]}, "run_times": {"this_property": ["Our DFT code, r²SCAN single point with density of states (14 atoms, 5×5×5 k-mesh, 10×10×10 k-mesh for the density of states, spin-polarised): 41 s on 16 vCPUs (AMD EPYC)."]}}